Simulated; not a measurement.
{"formula": "V2CAs", "space_group": "P6_3/mmc", "property": "phonon-limited electrical resistivity", "method": {"name": "Harmonic phonons and their coupling to the electrons by linear response in r²SCAN, without spin–orbit coupling, and then the Boltzmann equation, whose result our own script scales to the converged plasma energy", "program": "dft", "known_error": "In our tests it gave 0.35 to 1.6 times the measured resistivities of 37 compounds, and typically 0.85 times."}, "notes": ["The mesh of phonons stands for a supercell 11 Å wide. The electrons' smearing of 0.4 eV, with which the phonons were calculated, can hide a weak charge-density wave. For the sums over the Fermi surface, the phonons and their coupling were interpolated onto a much denser mesh.", "The resistivity that is given without an axis is the inverse of the conductivity's mean over directions, the mean free path is a mean too, and the plasma energy a root mean square.", "Spin fluctuations are left out, and if they are strong here they would add to the resistivity.", "In our tests on 20 superconductors, λ in r²SCAN was typically 1.5 times the value inferred from experiment."], "caution": "Some of these results are doubtful; see the notes after them.", "structure": {"cell": {"a": 3.11, "c": 11.243}, "sites": [["V", "4f", "1/3", "2/3", 0.5915], ["C", "2a", 0, 0, 0], ["As", "2c", "1/3", "2/3", 0.25]], "relaxed_in": "r²SCAN", "starting_structure": "a calculated one from the Materials Project"}, "values": {"resistivity_300K_microohm_cm": 29, "resistivity_by_axis_300K_microohm_cm": {"a": 35, "c": 22}, "resistivity_rise_300K_percent_per_K": 0.44, "resistivity_77K_microohm_cm": 2.0, "resistivity_of_8nm_wire_along_best_of_three_axes_300K_microohm_cm": 32, "current_weighted_mean_free_path_300K_nm": 4.4, "drude_lifetime_300K_fs": 10, "electronic_thermal_conductivity_by_wiedemann_franz_300K_W_per_m_K": 25, "plasma_energy_eV": 4.1, "plasma_energy_by_axis_eV": {"a": 3.7, "c": 4.8}, "root_mean_square_fermi_speed_1e6_m_per_s": 0.35, "states_of_both_spins_at_fermi_level_per_eV_per_atom": 0.62, "electron_phonon_coupling_lambda": 0.48, "transport_electron_phonon_coupling": 0.52, "phonon_energy_below_which_half_of_the_transport_coupling_lies_meV": 30, "phonon_energy_below_which_half_of_the_resistivity_at_77K_lies_meV": 25}, "measured": ["Measured: resistivity 130 μΩ cm (300 K).", "Measured: resistivity 64 μΩ cm (211 MAX phase, 300 K)."], "ground_state": {"method": "r²SCAN", "program": "dft", "energy_above_hull_meV_per_atom": 12, "magnetic_order": "none"}, "notes_on_the_results": {"notes": ["The density of states is averaged over much less than 0.1 eV, and a mean over that range differs from it.", "In μΩ cm, the resistivity is 1207 times the transport coupling, λ_tr, over the square of the plasma energy in eV, times 0.84 for how fully 300 K excites the phonons, and times 0.93 for the rest: the current favours the states that scatter least, and the bands change within kT of the Fermi level. The rise with temperature and the value at 77 K are by Ziman's formula, which at 77 K lay 10 to 80% above the full Boltzmann equation in our tests.", "The wire is a square one along c, the best of three directions at right angles, whose walls scatter every electron diffusely. Wires in other directions may differ: in our two tests on cubic metals, they gave up to 7% more in NiAl, and about twice as much in ReO₃.", "The mean free path isn't scaled to the converged plasma energy, and its convergence with the mesh for the Fermi surface wasn't checked. With an eighth of the points on the mesh for the Fermi surface, the resistivity comes out within 1%, and the wire's differs by under 1%. The full mesh's density of states is within 3% of the converged one. The phonons' own mesh wasn't refined. At q = (0, 0, 0.5) and q = (0.5, 0, 0.5) in the reciprocal axes of the cell that is given, where a distortion would double the primitive cell, the phonons are merely interpolated, so an instability there could be missed."]}, "run_times": {"this_property": ["r²SCAN single point, 2 runs (8 atoms): 4 s (128 k-points) and 7 s (1,280 k-points) on 4 vCPUs (Intel Xeon).", "r²SCAN relaxation (8 atoms, 576 k-points, 4 steps): 15 s on 4 vCPUs (AMD EPYC 9R45).", "r²SCAN DFPT electron–phonon coupling with its ground state, Boltzmann resistivity and Eliashberg equations (8 atoms, 432 k-points, 16-point q-mesh, 8,192-point fine k- and q-mesh): 15 min on 60 vCPUs (Intel Xeon).", "Together these used 15 vCPU-hours."]}}